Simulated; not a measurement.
{"formula": "Lu2Si2O7", "space_group": "C2/m", "property": "Raman spectrum", "method": {"name": "harmonic modes at Γ, from force constants, Born charges and Raman tensors by perturbation theory in r²SCAN, with Placzek's formula for a powder's areas at 532 nm and 300 K, off resonance", "program": "The DFT code, with our own scripts for the modes, their symmetries and their areas", "known_error": "In our tests on 40 insulators, half of 110 measured Raman lines were met within 1.4%, and nine in ten within 7%; the line of largest area was the one that is measured strongest in 8 of 10 crystals (whose spectra we took from memory), and no efficiency was set against a measured one."}, "notes": ["Strongest means of largest area. Widths aren't calculated, and a narrow line may stand taller.", "The remaining notes are on the crystal's structure and ground state.", "The gap in r²SCAN is typically 20 to 30% too narrow, by our tests."], "caution": "Some of these results are doubtful; see the notes after them.", "structure": {"cell": {"a": 6.758, "b": 8.83, "c": 4.727, "beta": 102.08}, "sites": [["Lu", "4g", 0, 0.3075, 0], ["Si", "4i", 0.22, 0, 0.4114], ["O", "2c", 0, 0, 0.5], ["O", "4i", 0.3846, 0, 0.7154], ["O", "8j", 0.2362, 0.1516, 0.2197]], "relaxed_in": "r²SCAN", "starting_structure": "a measured one from the Crystallography Open Database"}, "values": {"lines_allowed_by_symmetry": 15, "strongest_line_cm-1": 412, "strongest_line_percent_of_area": 17, "strongest_line_efficiency_1e-9_per_cm_per_sr": 15, "total_efficiency_1e-9_per_cm_per_sr": 90, "lines": [{"frequency_cm-1": 91, "symmetry": "Bg", "area_percent_of_strongest": 5, "kinetic_energy_and_motion": "Lu 96%"}, {"frequency_cm-1": 363, "symmetry": "Bg", "area_percent_of_strongest": 55, "kinetic_energy_and_motion": "O 75%, Si 18%; turns Si₂O₇ groups"}, {"frequency_cm-1": 412, "symmetry": "Bg", "area_percent_of_strongest": 100, "kinetic_energy_and_motion": "O 99%; bends Si₂O₇ groups"}, {"frequency_cm-1": 434, "symmetry": "Ag", "area_percent_of_strongest": 95, "kinetic_energy_and_motion": "O 84%, Si 16%; bends Si₂O₇ groups"}, {"frequency_cm-1": 519, "symmetry": "Bg", "area_percent_of_strongest": 38, "kinetic_energy_and_motion": "O 73%, Si 25%; bends Si₂O₇ groups"}, {"frequency_cm-1": 668, "symmetry": "Ag", "area_percent_of_strongest": 28, "kinetic_energy_and_motion": "Si 60%, O 40%; stretches Si–O symmetrically"}, {"frequency_cm-1": 923, "symmetry": "Ag", "area_percent_of_strongest": 71, "kinetic_energy_and_motion": "O 73%, Si 27%; stretches Si–O"}, {"frequency_cm-1": 923, "symmetry": "Bg", "area_percent_of_strongest": 56, "kinetic_energy_and_motion": "O 60%, Si 40%; stretches Si–O antisymmetrically"}, {"frequency_cm-1": 950, "symmetry": "Ag", "area_percent_of_strongest": 77, "kinetic_energy_and_motion": "O 69%, Si 31%; stretches Si–O"}], "other_lines_cm-1": [145, 156, 198, 281, 373, 482], "optical_modes_by_where_symmetry_allows_them": {"Raman": "8Ag + 7Bg", "infrared": "6Au + 9Bu"}, "mean_electronic_permittivity": 3.1}, "ground_state": {"method": "r²SCAN", "program": "dft", "energy_above_hull_meV_per_atom": 0, "magnetic_order": "none"}, "notes_on_the_results": {"notes": ["Of the 15 lines, 9 are described in full. What is described has about 90% of the area, and takes in the 8 strongest.", "The line at 434 cm⁻¹ is 95% as strong as the strongest, so a small error could make them change places.", "A separate calculation of its harmonic spectrum, by frozen waves, found no imaginary mode at its own wavevectors."]}, "run_times": {"this_property": ["r²SCAN DFPT Γ-point phonons, permittivity and Born charges with their ground state (11 atoms, 75 k-points): 2.7 min on 16 vCPUs (AMD EPYC).", "r²SCAN DFPT Raman tensors and χ⁽²⁾ with their ground state (11 atoms, 36 k-points, 4×4×4 k-mesh for the field's response in a reduced basis): 2.8 min on 16 vCPUs (AMD EPYC).", "Together these used 87 vCPU-minutes."]}}